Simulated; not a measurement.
{"formula": "Ag2CdO4", "space_group": "I4_1/amd", "property": "lattice thermal conductivity", "of": {"temperature_K": 600}, "method": {"name": "the phonons' Boltzmann equation with three-phonon, four-phonon and isotope scattering, and wave-like tunnelling between branches, on forces from r²SCAN", "program": "The DFT code, phono3py 4.13 and FourPhonon 1.3, with our own scripts for the force constants", "known_error": "In our test of r²SCAN near 300 K on 7 crystals with such strongly damped phonons, it was typically a factor of 1.4 from the measured value, and mostly too low."}, "notes": ["The crystal is taken as perfectly ordered, and any mixing of its elements on one kind of site, as in a solid solution, would usually lower the conductivity, and greatly if their masses differ widely.", "The conductivity is a mean over directions, for the perfect lattice as it is at 0 K, whether or not that survives to this temperature.", "The force constants were fitted to the forces in 72 randomly displaced supercells, with Born charges found by perturbation theory with r²SCAN.", "The strongest bonds set the cubic forces' share, which says little of a loosely held atom.", "The carriers' medians are weighted by the heat that each mode carries, and that of the free path needn't be the product of the other two. These medians follow whichever modes still carry the heat, so more scattering can raise them.", "The carriers' speed along a direction is only its part that way, and the figures that name no direction are of the mean.", "Branches are counted from the lowest at each wavevector.", "The phonons' mesh has 490 wavevectors, and a listed mode's share of the heat is that of all its equivalent wavevectors together. The modes nearest Γ also stand for the longer waves that the mesh misses, so their shares, and those of the lowest frequencies, depend on the mesh. The four-phonon rates are sampled at random, so the lifetime and share of a mode that is scattered mostly that way can be far off.", "Tunnelling between branches is in the conductivity, and is left out of the shares of the heat and of the medians.", "Wavevectors q are in the reciprocal axes of the conventional cell.", "The remaining notes are on the crystal's structure and ground state.", "The gap of an oxide of Zn, Cd, In or tetravalent Sn in r²SCAN is often half the real one."], "caution": "Some of these results are doubtful; see the notes after them.", "values": {"conductivity_W_per_m_K": 6.1, "conductivity_by_axis_W_per_m_K": {"a": 8.5, "b": 8.5, "c": 1.2}, "isotopically_pure_conductivity_W_per_m_K": 6.1, "conductivity_in_100_nm_grains_W_per_m_K": 5.3, "conductivity_by_axis_within_one_100_nm_grain_W_per_m_K": {"a": 7.5, "b": 7.5, "c": 0.81}, "frequency_below_which_heat_is_carried_in_100_nm_grains_cm-1": {"50%": 103, "90%": 235}, "percent_of_heat_by_the_lowest_three_branches_in_100_nm_grains": 33, "lattice_thermal_diffusivity_mm2_per_s": 2.2, "isochoric_heat_capacity_MJ_per_m3_K": 2.71, "heat_carriers": {"median_free_path_nm": 12, "median_speed_km_per_s": 3.5, "median_lifetime_ps": 2.6, "percent_of_heat_capacity_that_carries_half_the_heat": 4.1}, "heat_carriers_along_the_best_direction": {"median_speed_km_per_s": 3.4, "median_lifetime_ps": 2.5, "percent_of_heat_capacity_that_carries_half_the_heat": 1.9}, "heat_carriers_along_the_worst_direction": {"median_speed_km_per_s": 1.3, "median_lifetime_ps": 22, "percent_of_heat_capacity_that_carries_half_the_heat": 0.14}, "frequency_below_which_heat_is_carried_cm-1": {"50%": 101, "90%": 234}, "percent_of_heat_by_frequency_cm-1": {"0 to 50": 22, "50 to 100": 27, "100 to 150": 12, "150 to 200": 18, "200 to 250": 16, "250 to 300": 1, "over 300": 4}, "percent_of_heat_by_branch": {"1": 7, "2": 17, "3": 13, "4": 6, "5": 4, "6": 1, "7 to 42": 52}, "modes_that_carry_the_most_heat": [{"branch": 3, "at": "q = (2/7, 1/7, 4/5)", "equivalent_wavevectors": 16, "frequency_cm-1": 58, "speed_km_per_s": 5.1, "lifetime_ps": 6.1, "percent_of_heat": 2.3}, {"branch": 3, "at": "q = (2/7, 1/7, 3/5)", "equivalent_wavevectors": 16, "frequency_cm-1": 59, "speed_km_per_s": 4.9, "lifetime_ps": 4.8, "percent_of_heat": 1.7}, {"branch": 2, "at": "q = (4/7, 1/7, 1/5)", "equivalent_wavevectors": 16, "frequency_cm-1": 56, "speed_km_per_s": 4.7, "lifetime_ps": 4.9, "percent_of_heat": 1.6}, {"branch": 3, "at": "q = (2/7, 1/7, 1)", "equivalent_wavevectors": 8, "frequency_cm-1": 58, "speed_km_per_s": 5.2, "lifetime_ps": 6.1, "percent_of_heat": 1.2}, {"branch": 2, "at": "q = (1/7, 1/7, 1/5)", "equivalent_wavevectors": 8, "frequency_cm-1": 31, "speed_km_per_s": 2.2, "lifetime_ps": 25, "percent_of_heat": 1.1}, {"branch": 2, "at": "q = (2/7, 1/7, 1/5)", "equivalent_wavevectors": 16, "frequency_cm-1": 40, "speed_km_per_s": 2.8, "lifetime_ps": 9.5, "percent_of_heat": 1.1}, {"branch": 2, "at": "q = (1/7, 0, 0)", "equivalent_wavevectors": 4, "frequency_cm-1": 12, "speed_km_per_s": 1.5, "lifetime_ps": 71, "percent_of_heat": 1.1}, {"branch": 2, "at": "q = (1/7, 0, 1/5)", "equivalent_wavevectors": 8, "frequency_cm-1": 19, "speed_km_per_s": 2.0, "lifetime_ps": 26, "percent_of_heat": 1.1}], "heat_capacity_weighted_anharmonic_linewidth_percent_of_frequency": 4.5, "cubic_forces_at_classical_thermal_displacements_percent_of_harmonic": 26, "four_phonon_percent_of_heat_carrying_phonons_scattering": 16, "tunnelling_percent_of_conductivity": 11}, "structure": {"origin_choice": 2, "cell": {"a": 5.91, "c": 11.531}, "sites": [["Ag", "8c", 0, 0, 0], ["Cd", "4b", 0, 0.25, 0.375], ["O", "16h", 0, 0.02, 0.7554]], "relaxed_in": "r²SCAN", "starting_structure": "a calculated one from the Materials Project"}, "ground_state": {"method": "r²SCAN", "program": "dft", "energy_above_hull_meV_per_atom": 117, "magnetic_order": "none"}, "notes_on_the_results": {"notes": ["The conductivity would be 19% higher without four-phonon scattering, and 7% lower in the relaxation-time approximation.", "Our own correction for the longest sound waves, which phono3py's mesh samples poorly, gives 3% of the conductivity.", "The grains' walls are taken to scatter every phonon. The conductivity in grains includes 0.68 W/(m K) of tunnelling, which was calculated again with the walls' scattering added to the modes' widths. The values by axis within one grain include tunnelling.", "Tunnelling isn't calculated again for the mean values without four-phonon scattering and with one isotope of each element, but is held at 0.69 W/(m K).", "By the fitted force constants, the lowest optical mode at Γ is 38 cm⁻¹, moving the atoms mostly perpendicular to c, with 60% of its kinetic energy on Ag, 23% on Cd and 17% on O; and the lowest mode of the waves that double the cell, at q = (1/2, 0, 1/2), is 22 cm⁻¹, moving the atoms mostly perpendicular to c, with 77% of its kinetic energy on Ag and 23% on O. Under 40 cm⁻¹ the fit can be off by tens of cm⁻¹, and can hide a weak instability. A mode can be low because its atoms are heavy, so these shares needn't show which atom is held most loosely.", "At 600 K its phonons are strongly damped. Heat then also shifts their frequencies, which is left out, and can change the value by a third or more.", "A separate calculation of its harmonic spectrum, by frozen waves, found no imaginary mode at its own wavevectors.", "The remaining notes are on the crystal's structure and ground state.", "The crystal lies 117 meV per atom above another structure of this formula, one built by analogy with a form of Cu₂CdO₄, in space group I4_1/a."]}, "run_times": {"this_property": ["Drawing of randomly displaced supercells: 2 s on 4 vCPUs (AMD EPYC).", "r²SCAN single point, 72 runs: from 8 s (56 atoms, 9 k-points) to 38 s (70 atoms, 12 k-points) on 16 vCPUs, summing to 21 min.", "r²SCAN single point, 4 runs (42 atoms, 9 k-points): 15 to 19 s each on 4 vCPUs (AMD EPYC), summing to 67 s.", "r²SCAN DFPT permittivity and Born charges with their ground state (14 atoms, 147 k-points, further k-points of its own for the field's response): 63 s on 4 vCPUs (Intel Xeon 6975P-C).", "phono3py and FourPhonon, phonon Boltzmann transport with three-phonon scattering and randomly sampled four-phonon processes, after a fit of force constants to given forces (14 atoms, 490 three-phonon q-points): 3.5 min on 16 vCPUs (AMD EPYC).", "Together these used 6.6 vCPU-hours."]}}